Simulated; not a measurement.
{"formula": "LiBiCoF6", "space_group": "P-31c", "property": "magnetic ground state among collinear orders", "method": {"name": "r²SCAN+U (U = 2.3 eV on Co)", "program": "dft", "known_error": "On oxides and halides with a U in our tests, it told rightly whether a magnet has a net moment or is an antiferromagnet in 158 of 184, missed measured ordered moments by 0.3 μB on average, and gave an order to 10 of 11 that really have none. Its competing phases and elements may have used any of our builds. Put on one zero, their energies agreed within 0.13 meV per atom in nine of ten, but about one magnetic run in fifty ended in another state."}, "notes": ["The moments are spins alone, and a site's is that within a sphere whose radius is about 0.4 of its atom's shortest bond.", "The values with spin–orbit coupling rest on a further run, with no atom moved and the spins started along c. All the others leave it out.", "In our tests on five chlorides and bromides, the gap in r²SCAN with a U was up to 1.5 eV too narrow. We have tested no fluoride, whose gap may be several eV too narrow.", "With spin–orbit coupling a gap in r²SCAN+U is usually too narrow, so it needn't be nearer the real one than the gap without.", "The nearest spins form triangles, whose three spins can't all be opposed. So a non-collinear order, which this search leaves out, may be lower."], "caution": "Some of these results are doubtful; see the notes after them.", "values": {"magnetic_order": "antiferromagnetic", "kind_of_order_is_decided_in_this_method": true, "net_moment_μB_per_formula_unit": 0.0, "site_moments_μB": {"Co": [2.64, -2.64]}, "with_spin_orbit": {"sizes_of_spin_moments_μB": {"Co": 2.64}}, "without_it_on_the_same_k_points": {"sizes_of_spin_moments_μB": {"Co": 2.64}}, "list_of_orders": [{"order": "the ground state's order (spins opposed in 2/3 of the Co–Co pairs at 5.22 Å and 1/3 at 5.79 Å)", "energy_meV_per_magnetic_atom": -0.6}, {"order": "spins opposed in 2/3 of the Co–Co pairs at 5.22 Å and half at 5.79 Å", "energy_meV_per_magnetic_atom": -0.4}, {"order": "spins opposed in none of the Co–Co pairs at 5.22 Å and all at 5.79 Å", "energy_meV_per_magnetic_atom": -0.3}, {"order": "spins opposed in none of the Co–Co pairs at 5.22 Å and half at 5.79 Å", "energy_meV_per_magnetic_atom": -0.2}, {"order": "parallel spins", "energy_meV_per_magnetic_atom": 0}]}, "structure": {"cell": {"a": 5.22, "c": 9.877}, "sites": [["Li", "2c", "1/3", "2/3", 0.25], ["Bi", "2b", 0, 0, 0], ["Co", "2d", "2/3", "1/3", 0.25], ["F", "12i", -0.0025, 0.3506, 0.6374]], "relaxed_in": "r²SCAN+U (U = 2.3 eV on Co)", "starting_structure": "a calculated one from the Alexandria database"}, "ground_state": {"method": "r²SCAN+U", "program": "dft", "energy_above_hull_meV_per_atom": 28}, "notes_on_the_results": {"notes": ["By their coarse meshes of k-points, the list's energies can be several meV off.", "The lowest orders that were compared lie within 1 meV per magnetic atom of each other, so in this method the crystal would order only below about 10 K, if at all, unless other pairs of spins couple more strongly.", "Spins are opposed in 2/3 of the Co–Co pairs at 5.22 Å and in 1/3 at 5.79 Å. The spins form (100) layers 1.5 to 3.0 Å apart, two up and two down.", "This is the lowest state found from seven collinear starts. The list's distances and energies, per Co, are from rougher runs with fewer k-points, on the structure relaxed from parallel spins. With the full k-points, and relaxed only where that promised a gain, this state lies 0.6 meV per Co below parallel spins. Relaxing this order promised next to no gain, so its structure is the one to which the parallel start relaxed. The list leaves out further states, from −0.1 up.", "The electrons with a U may settle in several states, and this is the lowest that a search found in this cell.", "The ground state's band edges weren't searched for again with spin–orbit coupling, so its gap with that may be too wide."]}}